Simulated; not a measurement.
{"formula": "VN", "space_group": "I4_1md", "property": "Seebeck coefficient against doping and temperature", "of": {"carriers": "holes"}, "method": {"name": "Boltzmann equation at a constant relaxation time, on r²SCAN's bands with spin–orbit coupling", "program": "The DFT code and BoltzTraP2 26.3.1", "known_error": "In our tests on six undoped semimetals at 300 K, it had the wrong sign in four, and missed the measured coefficients by 9 to 177 μV/K. In later tests with the DFT code on ScAs and WSi₂, whose bands overlap by over 1 eV, it had the right signs, and missed their small coefficients by up to 7 μV/K. In our tests on 18 doped crystals with gaps under 1 eV in r²SCAN, it missed 76 measured coefficients by 24 μV/K in the median, and nine in ten by under 100."}, "notes": ["BoltzTraP2 interpolated the bands from 420 k-points that symmetry leaves distinct, and misses further points near the edges by about 1 meV.", "The undoped values hang on the gap, and the coefficient above all on the assumption that electrons and holes have the same relaxation time.", "Each mass is that of one parabolic band with as many holes and the same conductivity or Seebeck coefficient. Those are of the holes alone, and count the undoped crystal's own among them.", "The values without an axis are for grains of all orientations side by side.", "While one sign of carrier conducts, the coefficient depends on how the relaxation time changes with energy, and not on its length. The second set of values has scattering in proportion to the density of states, which in doped crystals missed measurements by more, nearly always falling short, and sometimes had the wrong sign.", "Doping only moves the Fermi level in the static crystal's bands, which is crude at 10²¹ per cm³. Phonon drag and polarons are left out, and whether the crystal can be so doped or so heated isn't calculated."], "caution": "Some of these results are doubtful; see the notes after them.", "values": {"net_doping_per_cm3": [1e+18, 1e+19, 1e+20, 1e+21], "seebeck_coefficient_microvolt_per_K": {"300 K": [107, 162, 78, 31], "600 K": [48, 66, 122, 69], "900 K": [35, 40, 87, 105]}, "seebeck_coefficient_with_scattering_by_density_of_states_microvolt_per_K": {"300 K": [143, 101, 27, -20], "600 K": [105, 101, 61, -21], "900 K": [85, 84, 70, -8]}, "seebeck_coefficient_by_axis_microvolt_per_K": {"a": {"300 K": [127, 165, 76, 30], "600 K": [60, 76, 120, 68], "900 K": [43, 48, 91, 104]}, "c": {"300 K": [15, 146, 88, 35], "600 K": [-1, 25, 126, 73], "900 K": [5, 12, 73, 108]}}, "conductivity_over_relaxation_time_1e18_per_ohm_m_s": {"300 K": [0.94, 1.6, 10, 53], "600 K": [5.2, 5.4, 10, 49], "900 K": [12, 12, 14, 44]}, "conductivity_over_relaxation_time_by_axis_1e18_per_ohm_m_s": {"a": {"300 K": [1.2, 2.1, 13, 62], "600 K": [6.2, 6.5, 12, 57], "900 K": [14, 14, 17, 52]}, "c": {"300 K": [0.51, 0.79, 5.5, 36], "600 K": [3.1, 3.2, 5.7, 33], "900 K": [7.7, 7.8, 8.8, 29]}}, "undoped_seebeck_coefficient_microvolt_per_K": {"300 K": 91, "600 K": 45, "900 K": 34}, "undoped_seebeck_coefficient_with_scattering_by_density_of_states_microvolt_per_K": {"300 K": 148, "600 K": 106, "900 K": 86}, "undoped_seebeck_coefficient_by_axis_microvolt_per_K": {"a": {"300 K": 114, "600 K": 58, "900 K": 42}, "c": {"300 K": -11, "600 K": -3, "900 K": 4}}, "undoped_conductivity_over_relaxation_time_1e18_per_ohm_m_s": {"300 K": 0.89, "600 K": 5.2, "900 K": 12}, "undoped_conductivity_over_relaxation_time_by_axis_1e18_per_ohm_m_s": {"a": {"300 K": 1.1, "600 K": 6.2, "900 K": 14}, "c": {"300 K": 0.5, "600 K": 3.1, "900 K": 7.7}}, "undoped_carriers_of_each_sign_per_cm3": {"300 K": 4.8e+18, "600 K": 3.8e+19, "900 K": 1.2e+20}, "fermi_level_below_the_valence_band_top_eV": {"300 K": [0.01, 0.03, 0.14, 0.41], "600 K": [0.04, 0.05, 0.12, 0.38], "900 K": [0.08, 0.08, 0.12, 0.34]}, "conductivity_mass_in_electron_masses": {"300 K": [0.2, 0.21, 0.27, 0.53], "600 K": [0.28, 0.28, 0.31, 0.57], "900 K": [0.38, 0.39, 0.4, 0.64]}, "seebeck_mass_in_electron_masses": {"300 K": [0.43, 0.46, 0.58, 1.0], "600 K": [0.58, 0.59, 0.64, 1.2], "900 K": [0.77, 0.77, 0.81, 1.3]}, "highest_power_factor_over_relaxation_time_1e10_W_per_m_K2_s": {"300 K": 6.7, "600 K": 23, "900 K": 49}, "doping_at_that_power_factor_per_cm3": {"300 K": 5e+19, "600 K": 1e+21, "900 K": 1e+21}, "seebeck_coefficient_at_that_power_factor_microvolt_per_K": {"300 K": 110, "600 K": 69, "900 K": 105}, "with_a_coefficient_of_at_least_100_microvolt_per_K": {"highest_power_factor_over_relaxation_time_1e10_W_per_m_K2_s": {"600 K": 19}, "doping_at_that_power_factor_per_cm3": {"600 K": 2e+20}, "seebeck_coefficient_at_that_power_factor_microvolt_per_K": {"600 K": 101}}, "gap_of_these_bands_eV": 0.07}, "structure": {"cell": {"a": 2.672, "c": 9.495}, "sites": [["V", "4a", 0, 0, 0], ["N", "4a", 0, 0, 0.4177]], "relaxed_in": "r²SCAN", "starting_structure": "a guess, made by putting other elements into a known structure and scaling its cell"}, "ground_state": {"method": "r²SCAN", "program": "dft", "energy_above_hull_meV_per_atom": 26, "magnetic_order": "none"}, "notes_on_the_results": {"notes": ["The undoped crystal's own electrons and holes change the coefficient by 10 μV/K or more up to 10¹⁹ per cm³ at 300 K, up to 10²⁰ at 600 K and up to 10²⁰ at 900 K, and the second set's often at heavier doping and lower temperature too. Those values hang on the gap, and on giving electrons and holes the same relaxation time. r²SCAN usually makes a gap too narrow. HSE06 gives these bands a gap of 0.34 eV.", "The bands have a gap of 0.07 eV, against a gap of 0.10 eV without spin–orbit coupling. A narrow gap or an overlap can change much with the method, and these results with it.", "Within 0.3 eV of their top, the valence bands have maxima at a point near k = (0.31, 0, 1) (4 valleys, in one spin–orbit branch) and at a point near k = (0.31, 0, 1) (4 valleys, in one spin–orbit branch, 0.04 eV lower). Here k is in the reciprocal axes of the conventional cell. Valleys with a barrier of under 15 meV between them count as one. Where the coupling parts the spins, a valley that is named for a point may lie beside it.", "The highest power factor is sought among the dopings of 10¹⁷ to 10²¹ per cm³ that give the coefficient the carriers' own sign, and leave the Fermi level within 0.5 eV of the gap. At 600 and 900 K it is still rising at one of those limits. At 600 K its coefficient is under 100 μV/K in size, so the carriers' own conduction of heat would leave a poor thermoelectric.", "The remaining notes are on the crystal's structure and ground state.", "The crystal lies 26 meV per atom above another structure of this formula, one from the Materials Project in space group P-6m2.", "In r²SCAN, a gap as narrow as this crystal's is often half the real one, or less."]}, "run_times": {"this_property": ["r²SCAN+SOC single point with band energies, 4 runs (4 atoms, 512 k-points): from 7 s (bands at 36 k-points) to 14 s (bands at 182 k-points) on 4 vCPUs (AMD EPYC), summing to 42 s.", "BoltzTraP2, band interpolation and Boltzmann transport (4 atoms, 10 bands, 420 irreducible k-points): 54 s on 4 vCPUs (AMD EPYC).", "BoltzTraP2, band interpolation and search for valleys (4 atoms, 10 bands, 420 irreducible k-points): 51 s on 4 vCPUs (AMD EPYC).", "Together these used 9.8 vCPU-minutes."]}}